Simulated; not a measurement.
{"formula": "Mg2CdSeS2", "space_group": "Cmc2_1", "property": "second-order optical susceptibility", "method": {"name": "r²SCAN perturbation theory to third order, for the electrons at low frequency with the ions held, on the structure from r²SCAN+rVV10", "program": "The DFT code, with our own scripts for the figures over directions", "known_error": "In our tests on 17 crystals with gaps over 1.5 eV in r²SCAN, a main entry was typically 15% from the one measured with infrared light and at worst 3 times it, in NaNO₂, and small entries were far rougher."}, "notes": ["The response has local fields but no excitons, and keeps r²SCAN's own gap, which is about 3.0 eV on its k-mesh, though a mesh can miss the band edges.", "d is half of χ⁽²⁾, in Voigt's notation with x, y and z along a, b and c. Symmetry, and Kleinman's at low frequency, gives the entries that aren't listed, and all change sign in the inverted crystal.", "A powder's d is Kurtz and Perry's root mean square over orientations, which ignores phase matching. The largest d is a size, without its sign.", "Miller's ratio is the powder's d over the cube of the mean linear susceptibility.", "The remaining notes are on the crystal's structure and ground state.", "The gap in r²SCAN+rVV10 is typically 20 to 30% too narrow, by our tests."], "structure": {"cell": {"a": 12.379, "b": 7.112, "c": 6.644}, "sites": [["Mg", "8b", 0.1739, 0.1601, 0], ["Cd", "4a", 0, 0.3201, 0.4829], ["Se", "4a", 0, 0.3205, 0.8823], ["S", "8b", 0.1735, 0.1604, 0.3684]], "relaxed_in": "r²SCAN+rVV10", "starting_structure": "a calculated one from the Alexandria database"}, "values": {"powder_d_pm_per_V": 2.66, "largest_d_with_pump_and_harmonic_polarised_alike_pm_per_V": 4.47, "light_polarised_for_that_d": "along c", "d_pm_per_V": {"d33": 4.47, "d32": -2.71, "d31": -2.41}, "refractive_indices_for_light_polarised": {"along a": 2.101, "along b": 2.104, "along c": 2.129}, "miller_ratio_pm_per_V": 0.064}, "ground_state": {"method": "r²SCAN+rVV10", "program": "dft", "energy_above_hull_meV_per_atom": 59, "magnetic_order": "none"}, "run_times": {"this_property": ["r²SCAN DFPT Raman tensors and χ⁽²⁾ with their ground state (12 atoms, 4×4×4 k-mesh, further k-points of its own for the field's response): 2.0 min on 16 vCPUs (AMD EPYC)."]}}